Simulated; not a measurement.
{"formula": "PrPt4In", "space_group": "F-43m", "property": "optical response and colour of a metal", "method": {"name": "r²SCAN", "program": "our DFT code", "known_error": "In our tests on 21 metals, its reflectance near 633 nm missed the measured one by 4 percentage points in the median, but by 19 to 28 in copper, TiN and AuAl₂, and in an earlier test by 38 in VN."}, "notes": ["The spectrum is that of independent particles, without local fields or spin–orbit coupling. The free electrons' damping isn't calculated, but taken as 0.1 eV. The transitions between bands are smeared by 0.1 eV, and their lifetimes, which would smooth peaks and dips, are left out.", "A reflectance is a flat surface's at normal incidence, and the colour is that of its mirror reflection in daylight. They and ε are means over polarisations. The film is free-standing and has that mean ε, and the sunlight is AM1.5G. The sphere is far smaller than the wavelength, and a value for a range is a mean over photon energy.", "The 4f electrons of Pr are held in the core, so every transition from or to them is missing.", "The lowest plasmon is taken as the first energy at which ε₁ rises through zero with an ε₂ under 2, or under 5 if that zero is sharp. The strongest peak of energy loss can lie far higher. Over 8 eV ε₁ often grazes zero, so the plasmon can be many eV wide, and another zero could have counted. Its energy hasn't been tested against measurement.", "The remaining notes are on the crystal's structure and ground state.", "Pr is calculated as trivalent, with its 4f electrons held in the core, so their moment and levels are left out. Its PAW file is pslibrary's, regenerated with an added f projector that was set by agreement with VASP.", "The ground state's values with spin–orbit coupling are our DFT code's without it, plus the changes that VASP finds in r²SCAN, since our DFT code can't add it with our PAW files that hold 4f electrons in the core."], "values": {"unscreened_plasma_energy_of_free_electrons_eV": 3.42, "lowest_plasmon_eV": 12.73, "interband_onset_eV": null, "reflectance_percent": {"450 nm": 59, "550 nm": 60, "633 nm": 56, "650 nm": 55}, "permittivity_at_633_nm": {"ε1": 7.6, "ε2": 29}, "interband_ε2": {"0.5 eV": 52, "0.75 eV": 59, "1 eV": 26, "1.25 eV": 36, "1.5 eV": 23, "2 eV": 29, "3 eV": 14, "5 eV": 7.4}, "colour_CIELAB": {"L*": 81, "a*": -3, "b*": 1, "C*": 3}, "sunlight_absorbed_by_an_opaque_piece_percent": 42, "daylight_through_a_10_nm_film_percent": 15, "absorption_of_a_small_sphere_in_water_um2_per_um3": {"400 to 700 nm": 13, "700 to 1350 nm": 4.5}, "mean_interband_ε2_from_800_to_2500_nm": 39}, "structure": {"cell": {"a": 7.674}, "sites": [["Pr", "4a", 0, 0, 0], ["Pt", "16e", 0.6243, 0.6243, 0.6243], ["In", "4c", 0.25, 0.25, 0.25]], "relaxed_in": "r²SCAN", "starting_structure": "a calculated one from the Materials Project"}, "ground_state": {"method": "r²SCAN", "program": "our DFT code", "energy_above_hull_meV_per_atom": 0, "magnetic_order_without_4f_moments": "none"}, "notes_on_the_results": {"notes": ["The mean ε₁ first rises through zero at 0.42 eV, but with an ε₂ of 60 that is too damped to count as a plasmon. The lowest zero that is sharp, or has little loss, is the plasmon at 12.73 eV.", "Up to 8 eV, the mean ε₂ of the transitions between bands has a local peak of 68 at 0.6 eV. It is already over 1 at 0.3 eV, the lowest energy that is looked at, so no onset is given. A clear window, in which it stays under 1 just above the plasmon, is looked for only where the plasmon lies under 5 eV.", "The absorption of a small sphere of it in water has no strong, clear peak between 0.5 and 5 eV, but rises to 69 μm² per μm³ by 5 eV. The sphere's plasmon needs ε₁ near −3.5 and a small ε₂."]}, "run_times": {"this_property": ["Our DFT code, r²SCAN single point with independent-particle optics (6 atoms, 8×8×8 k-mesh, 59 empty bands): 2.1 min on 4 vCPUs (AMD EPYC)."]}}